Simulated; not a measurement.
{"formula": "Ba2SrAu", "space_group": "Cmcm", "property": "magnetic moments under pressure", "method": {"name": "r²SCAN, from cells of slightly less and more volume with the shape and atoms relaxed, at 0 K", "program": "dft", "known_error": "In our tests of r²SCAN on three strongly magnetic metals, the net moment's fall with pressure was within 12% of the measured one in two of them, but three times too small in YFe₂, and in 29 crystals whose d ln m/d ln V was 1 or more, another meta-GGA found no magnetic order in half, and typically differed by a factor of two in the rest."}, "notes": ["The values leave out spin–orbit coupling.", "The remaining notes are on the crystal's structure and ground state.", "r²SCAN can give a metal moments that are too large, or that the real one lacks, and can choose the wrong order."], "caution": "Some of these results are doubtful; see the notes after them.", "values": {"log_moment_slope_with_log_volume": -0.3, "hydrostatic_bulk_modulus_GPa": null}, "structure": {"cell": {"a": 4.417, "b": 14.663, "c": 11.398}, "sites": [["Ba", "8f", 0, 0.1405, 0.0747], ["Sr", "4c", 0, 0.4054, 0.25], ["Au", "4c", 0, 0.7515, 0.25]], "relaxed_in": "r²SCAN", "starting_structure": "a calculated one from the Alexandria database"}, "ground_state": {"method": "r²SCAN", "program": "dft", "energy_above_hull_meV_per_atom": 24, "magnetic_order": "ferromagnetic", "kind_of_order_is_decided_in_this_method": false}, "notes_on_the_results": {"notes": ["With 2% less and more volume (steps of 0.02 in ln V), and the shape and atoms relaxed, in the same magnetic order, the pressure changes by +0.26 and −0.23 GPa, which is a bulk modulus of 12.2 GPa. Each 1% of volume changes a by 0.05%, b by 0.31% and c by 0.64%. Since layers, chains and molecules are too easily squeezed without dispersion forces, that modulus can't be trusted, and nor can a slope per GPa, so neither counts as a result.", "The integral of the spin density's size, which is 0.33 μB per atom, changes by +0.73% when squeezed and by −0.47% when stretched, so d ln m/d ln V is −0.30. The net moment changes by +0.019 and −0.015 μB per formula unit.", "Its elastic constants didn't settle whether the structure is mechanically stable, and these results are for it with its symmetry kept.", "The remaining notes are on the crystal's structure and ground state.", "Another structure of this formula, one from Alexandria in space group Pnna, lies 12 meV per atom below the crystal.", "The magnetic order is undecided, since no order with opposed spins was tried."]}, "run_times": {"this_property": ["r²SCAN relaxation in a fixed cell, 6 runs (8 atoms, 288 k-points, spin-polarised): from 43 s (1 step) to 92 s (4 steps) on 16 vCPUs (AMD EPYC), summing to 6.1 min."]}}